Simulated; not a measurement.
{"property": "hyperfine couplings of a paramagnetic defect, as ESR and ENDOR would see them", "host": "bulk hexagonal BN", "formula": "BN", "defect": "Si on a site of B next to a vacancy of N", "symbol": "Si_B–v_N", "charge": 1, "spin_S": "1/2", "method": "Every coupling is calculated by DFT, and not measured, in the plane-wave PAW program VASP 6.6.1 (a patched build), with the tensors as in Szász, Hornos, Marsman and Gali (Phys. Rev. B 88, 075202). Each is under its method's name: the screened hybrid HSE06; DD-PBE0, an unscreened hybrid with a share of 1/ε∞ = 0.262 of exact exchange (with ε∞ from r²SCAN in our DFT code); the meta-GGA r²SCAN; or the GGA PBEsol. With less exact exchange a trapped carrier tends to spread further. The cell has 168 sites, on the measured lattice (Wyckoff, Crystal Structures, volume 1, 1963), with the Γ point alone, a cutoff of 400 eV and the PAW files B, N and Si_GW. The starting structure and the spin came from an earlier search over sites, shapes and spins, in r²SCAN and HSE06 in our DFT code. HSE06 relaxed it at that spin, aiming at forces under 0.05 eV/Å. Each method was then made self-consistent at that one structure and spin, from HSE06's orbitals. The contact term includes VASP's perturbative term for the core's polarisation at B and N, which VASP finds with a GGA's potential in every method. It leaves out the frozen core's polarisation at Si. The calculation is scalar-relativistic, with no spin–orbit coupling, and so has no g shift and no orbital term. It has no vibrations either. Nuclear spins, moments and abundances are from EasySpin's table, after Stone (IAEA INDC(NDS)-0658 and 0650).", "lab_check": "For nuclei other than transition-metal guests' own, the method passed its check against 73 measured couplings of 45 centres: HSE06's median error in a coupling's size was 7%, with 65 within 30%. DD-PBE0's was 7%, r²SCAN's 10% and PBEsol's 19%. HSE06's median error in 16 measured quadrupole couplings' sizes was 8%, and 58 of 71 centres had the point group of their source's model. Signs weren't checked, and many of the measured values were read from abstracts or from others' tables. Another 8 measured centres have no finished calculation.", "known_error": "In tests in HSE06 on a few centres, the largest coupling of the atom with the most spin changed by up to 7% in a cell twice as large (5 centres, in SiC, AlN, Si₃N₄ and HfO₂), by up to 3% with a higher cutoff and finer grids (9 centres), and by under 1% when relaxed further (10). In the first two of those tests, weaker couplings changed by up to 11% and 6%. All of those were at the Γ point. For five more centres in smaller cells of InGaZnO₄, In₂O₃ and ZnO, three of them at a mean-value point, the higher cutoff and finer grids changed none by over 4%. In narrower gaps the spin reaches further, and the errors are larger: for Se⁺ in Si, in PBEsol, 512 sites on a mesh changed the nearest Si's coupling by about 20%, and a weaker one by over a factor of two. Each PAW file was tested on a few small radicals or free ions, against all-electron X2C in PySCF in the same functional, with the coupling's operator by our own code. Each isotope below has VASP's error in a for the worst test with s-like spin, and for the worst with pure p or d spin, whose a comes from polarisation alone, where there was such a test. Those errors are percentages of the all-electron HSE06 value, and a positive one lies on the side away from zero. With p or d spin, much of r²SCAN's and PBEsol's difference from HSE06 in a is this error in the core's treatment, so b and the atoms' spins compare the functionals more fairly. The field gradients weren't tested in that way. Quadrupole couplings of B, Zn, Ga, Ge and In may be somewhat off. Searching 61 defects again, with three times the random moves, found a lower state at 7 of their 183 stable charges (4%).", "definitions": "Couplings are for H = S·A·I, with the state's whole spin S, and include the sign of the isotope's magnetic moment. The isotropic part a is the contact term. The axial part b is half of the dipolar principal value of largest size, so an axial tensor has a + 2b along its axis and a − b across it. At g = 2, 28.0 MHz splits a line by 1 mT. Vzz is the electric field gradient's principal value of largest size, and η is |Vxx − Vyy|/|Vzz|. In the methods other than HSE06, b and Vzz are from the principal values whose axes lie nearest to HSE06's. An atom's spin is the net spin, in electrons, of all the space that is nearer to it than to any other atom, so a vacancy's is shared among its neighbours. The parts by angular momentum are those within its PAW sphere, which misses much of a diffuse orbital and can take in some of a neighbour's. Places are in Å from the defect's middle. They and the axes are in the Cartesian frame of the primitive cell below. A small v is a vacancy.", "structure_in_HSE06": {"in_words": "One Si lies 0.39 Å from a 3-fold site of B, with 2 N at 1.71 Å and 2 B at 2.21 to 2.23 Å. A 3-fold site of N is empty, 1.05 Å from the Si.", "atoms_as_element_x_y_z_spin": ["Si 0.45 0.27 0.00 0.17", "B -0.35 -1.78 0.21 0.30", "B -1.74 0.61 -0.22 0.30", "N 0.74 1.95 0.08 0.02", "N 2.06 -0.32 -0.08 0.02"]}, "spin_on_all_atoms_by_element": {"HSE06": {"B": 0.67, "N": 0.16, "Si": 0.17}, "DD-PBE0": {"B": 0.67, "N": 0.16, "Si": 0.17}, "r²SCAN": {"B": 0.67, "N": 0.17, "Si": 0.16}, "PBEsol": {"B": 0.63, "N": 0.18, "Si": 0.19}}, "isotopes": {"²⁹Si": {"I": "1/2", "γ/2π_MHz/T": -8.465, "natural_abundance_percent": 4.6832, "tests_on_radicals": {"with s-like spin": {"all_electron_a_in_HSE06_MHz": -416, "VASP's_error_percent": {"HSE06": 1, "r²SCAN": -5, "PBEsol": 2}}, "with pure p spin": {"all_electron_a_in_HSE06_MHz": -145, "VASP's_error_percent": {"HSE06": 3, "r²SCAN": -15, "PBEsol": 8}}, "VASP's_error_in_b_in_HSE06_percent": -1}}, "¹¹B": {"I": "3/2", "γ/2π_MHz/T": 13.663, "Q_barn": 0.04059, "natural_abundance_percent": 80.1, "tests_on_radicals": {"with s-like spin": {"all_electron_a_in_HSE06_MHz": 375, "VASP's_error_percent": {"HSE06": 1, "r²SCAN": 2, "PBEsol": 4}}, "with pure p spin": {"all_electron_a_in_HSE06_MHz": -22.0, "VASP's_error_percent": {"HSE06": 99, "r²SCAN": -81, "PBEsol": 5}}, "VASP's_error_in_b_in_HSE06_percent": 2}}, "¹⁴N": {"I": "1", "γ/2π_MHz/T": 3.078, "Q_barn": 0.02044, "natural_abundance_percent": 99.632, "tests_on_radicals": {"with s-like spin": {"all_electron_a_in_HSE06_MHz": 127, "VASP's_error_percent": {"HSE06": 2, "r²SCAN": 13, "PBEsol": 5}}, "with pure p spin": {"all_electron_a_in_HSE06_MHz": 26.2, "VASP's_error_percent": {"HSE06": 6, "r²SCAN": 67, "PBEsol": 22}}, "VASP's_error_in_b_in_HSE06_percent": 3}}}, "about_the_shells": "No symmetry was imposed on the runs. The approximate point group has those of the crystal's operations that keep the nearby atoms within 0.07 Å (0.2 Å in a flexible network, if its bonds match), and the main spins and their couplings within 15%, in HSE06 or on a mesh if one was run. Spins and tensors are averaged over it, since the supercell and its k-point often have less symmetry than the defect. Where they split like nuclei by more than that, the group found is too low. A shell is the nuclei of one element that lie about as far from the defect's middle and whose principal values match within about 5% of the largest, by symmetry or by chance. Its values are their mean, and its place, neighbours and axis are those of one of them. Only the defect's own atoms, those with the most spin and the most strongly coupled are given, and none that lies nearly as close to the defect's image in the next cell. The values are for one frozen structure, whose spin can be gathered on fewer atoms than ESR finds. A real centre that hops or tunnels between like distortions shows their average, and one on another of the host's sites may differ.", "approximate_point_group": "C2", "shells": [{"nucleus": "²⁹Si", "count": 1, "role": "the defect's own", "place_Å": "0.45 0.27 0.00", "from_the_nearest_atom_with_the_most_spin_Å": 2.21, "neighbours": "2 N at 1.71 Å", "spin_on_each_atom": {"HSE06": 0.169, "DD-PBE0": 0.168, "r²SCAN": 0.164, "PBEsol": 0.187}, "spin_in_its_sphere_in_HSE06": {"s": -0.013, "p": 0.049, "d": 0.042}, "isotropic_a_MHz": {"HSE06": 135, "DD-PBE0": 137, "r²SCAN": 112, "PBEsol": 59.6}, "axial_b_MHz": {"HSE06": -22.6, "DD-PBE0": -22.6, "r²SCAN": -22.8, "PBEsol": -22.4}, "principal_values_in_HSE06_MHz": [161, 153, 89.4], "axis_of_b_in_HSE06": "0.35 -0.61 0.71"}, {"nucleus": "¹¹B", "count": 2, "role": "the one with the most spin in HSE06", "place_Å": "-0.35 -1.78 0.21", "neighbours": "2 N at 1.41 to 1.42 Å", "spin_on_each_atom": {"HSE06": 0.302, "DD-PBE0": 0.303, "r²SCAN": 0.3, "PBEsol": 0.276}, "spin_in_its_sphere_in_HSE06": {"s": 0.041, "p": 0.141}, "isotropic_a_MHz": {"HSE06": 182, "DD-PBE0": 183, "r²SCAN": 196, "PBEsol": 163}, "core's_part_of_a_in_HSE06_MHz": -19.8, "axial_b_MHz": {"HSE06": 18.8, "DD-PBE0": 18.9, "r²SCAN": 19.3, "PBEsol": 16.8}, "principal_values_in_HSE06_MHz": [220, 165, 162], "axis_of_b_in_HSE06": "0.08 0.96 0.25", "quadrupole_coupling_eQVzz/h_MHz": {"HSE06": 3.35, "DD-PBE0": 3.36, "r²SCAN": 3.36, "PBEsol": 3.08}, "η_in_HSE06": 0.9}, {"nucleus": "¹⁴N", "count": 2, "place_Å": "0.87 -2.47 0.07", "from_the_nearest_atom_with_the_most_spin_Å": 1.41, "neighbours": "3 B at 1.41 to 1.45 Å", "spin_on_each_atom": {"HSE06": 0.03, "DD-PBE0": 0.03, "r²SCAN": 0.031, "PBEsol": 0.03}, "spin_in_its_sphere_in_HSE06": {"s": 0.004, "p": 0.019}, "isotropic_a_MHz": {"HSE06": 13.5, "DD-PBE0": 13.6, "r²SCAN": 14.5, "PBEsol": 11.5}, "core's_part_of_a_in_HSE06_MHz": -1.34, "axial_b_MHz": {"HSE06": 2.45, "DD-PBE0": 2.45, "r²SCAN": 2.56, "PBEsol": 2.29}, "principal_values_in_HSE06_MHz": [18.4, 11.7, 10.5], "axis_of_b_in_HSE06": "-0.48 0.83 0.28", "quadrupole_coupling_eQVzz/h_MHz": {"HSE06": -0.3, "DD-PBE0": -0.3, "r²SCAN": -0.33, "PBEsol": -0.35}, "η_in_HSE06": 0.1}, {"nucleus": "¹¹B", "count": 2, "place_Å": "0.85 -3.92 0.02", "from_the_nearest_atom_with_the_most_spin_Å": 2.45, "neighbours": "3 N at 1.43 to 1.44 Å", "spin_on_each_atom": {"HSE06": 0.012, "DD-PBE0": 0.012, "r²SCAN": 0.013, "PBEsol": 0.012}, "spin_in_its_sphere_in_HSE06": {"s": 0.003, "p": 0.009}, "isotropic_a_MHz": {"HSE06": 13.7, "DD-PBE0": 13.8, "r²SCAN": 14.5, "PBEsol": 12.0}, "core's_part_of_a_in_HSE06_MHz": -1.34, "axial_b_MHz": {"HSE06": 1.81, "DD-PBE0": 1.82, "r²SCAN": 1.91, "PBEsol": 1.74}, "principal_values_in_HSE06_MHz": [17.3, 12.0, 11.8], "axis_of_b_in_HSE06": "0.02 1.00 -0.09", "quadrupole_coupling_eQVzz/h_MHz": {"HSE06": 3.72, "DD-PBE0": 3.74, "r²SCAN": 3.74, "PBEsol": 3.43}, "η_in_HSE06": 0.18}, {"nucleus": "¹¹B", "count": 2, "place_Å": "2.13 -1.76 -0.01", "from_the_nearest_atom_with_the_most_spin_Å": 2.48, "neighbours": "3 N at 1.42 to 1.45 Å", "spin_on_each_atom": {"HSE06": 0.005, "DD-PBE0": 0.005, "r²SCAN": 0.005, "PBEsol": 0.007}, "spin_in_its_sphere_in_HSE06": {"s": 0.002, "p": 0.003}, "isotropic_a_MHz": {"HSE06": 7.48, "DD-PBE0": 7.53, "r²SCAN": 7.48, "PBEsol": 7.2}, "core's_part_of_a_in_HSE06_MHz": -0.29, "axial_b_MHz": {"HSE06": 1.16, "DD-PBE0": 1.17, "r²SCAN": 1.19, "PBEsol": 1.08}, "principal_values_in_HSE06_MHz": [9.8, 6.7, 5.95], "axis_of_b_in_HSE06": "0.92 -0.16 -0.36", "quadrupole_coupling_eQVzz/h_MHz": {"HSE06": 3.81, "DD-PBE0": 3.83, "r²SCAN": 3.85, "PBEsol": 3.54}, "η_in_HSE06": 0.16}, {"nucleus": "¹⁴N", "count": 2, "place_Å": "2.06 -0.32 -0.08", "from_the_nearest_atom_with_the_most_spin_Å": 2.83, "neighbours": "2 B at 1.44 to 1.47 Å and 1 Si at 1.71 Å", "spin_on_each_atom": {"HSE06": 0.023, "DD-PBE0": 0.023, "r²SCAN": 0.024, "PBEsol": 0.025}, "spin_in_its_sphere_in_HSE06": {"s": 0.002, "p": 0.015}, "isotropic_a_MHz": {"HSE06": 5.86, "DD-PBE0": 5.9, "r²SCAN": 6.35, "PBEsol": 5.26}, "core's_part_of_a_in_HSE06_MHz": -1.14, "axial_b_MHz": {"HSE06": 1.51, "DD-PBE0": 1.51, "r²SCAN": 1.56, "PBEsol": 1.55}, "principal_values_in_HSE06_MHz": [8.88, 4.5, 4.19], "axis_of_b_in_HSE06": "0.73 -0.19 -0.65", "quadrupole_coupling_eQVzz/h_MHz": {"HSE06": 0.64, "DD-PBE0": 0.64, "r²SCAN": 0.6, "PBEsol": 0.57}, "η_in_HSE06": 0.42}, {"nucleus": "¹¹B", "count": 2, "place_Å": "-1.67 -3.84 0.05", "from_the_nearest_atom_with_the_most_spin_Å": 2.45, "neighbours": "3 N at 1.44 to 1.47 Å", "spin_on_each_atom": {"HSE06": 0.006, "DD-PBE0": 0.006, "r²SCAN": 0.006, "PBEsol": 0.006}, "spin_in_its_sphere_in_HSE06": {"s": 0.001, "p": 0.004}, "isotropic_a_MHz": {"HSE06": 6.09, "DD-PBE0": 6.12, "r²SCAN": 6.5, "PBEsol": 5.34}, "core's_part_of_a_in_HSE06_MHz": -0.69, "axial_b_MHz": {"HSE06": 0.96, "DD-PBE0": 0.96, "r²SCAN": 0.99, "PBEsol": 0.94}, "principal_values_in_HSE06_MHz": [8.02, 5.31, 4.96], "axis_of_b_in_HSE06": "0.10 0.99 -0.11", "quadrupole_coupling_eQVzz/h_MHz": {"HSE06": 3.63, "DD-PBE0": 3.66, "r²SCAN": 3.65, "PBEsol": 3.35}, "η_in_HSE06": 0.18}, {"nucleus": "¹⁴N", "count": 2, "place_Å": "-1.64 -2.37 0.11", "from_the_nearest_atom_with_the_most_spin_Å": 1.42, "neighbours": "3 B at 1.42 to 1.47 Å", "spin_on_each_atom": {"HSE06": 0.005, "DD-PBE0": 0.005, "r²SCAN": 0.005, "PBEsol": 0.007}, "spin_in_its_sphere_in_HSE06": {"s": 0.001, "p": 0.003}, "isotropic_a_MHz": {"HSE06": 2.17, "DD-PBE0": 2.15, "r²SCAN": 2.57, "PBEsol": 1.91}, "core's_part_of_a_in_HSE06_MHz": -0.19, "axial_b_MHz": {"HSE06": 0.9, "DD-PBE0": 0.9, "r²SCAN": 0.92, "PBEsol": 0.88}, "principal_values_in_HSE06_MHz": [3.96, 1.7, 0.84], "axis_of_b_in_HSE06": "0.26 0.90 0.36", "quadrupole_coupling_eQVzz/h_MHz": {"HSE06": -0.54, "DD-PBE0": -0.55, "r²SCAN": -0.51, "PBEsol": -0.42}, "η_in_HSE06": 0.61}], "agreement_between_methods": {"about": "Each is against HSE06. The overlap is 1 − Σ|s − s′|/Σ(|s| + |s′|) over all atoms, and is 1 where their spins are the same. The counts and the mean are over the shells above that have a principal value of 5 MHz or more in HSE06, and the mean is of the changes' sizes, in the principal value whose axis lies nearest to that of HSE06's largest. DD-PBE0 has nearly HSE06's share of exact exchange in this host, so their agreement is little test.", "DD-PBE0": {"overlap_of_the_atoms'_spins": 1.0, "shells_with_the_same_sign_of_a": "7 of 7", "same_strongest_shell": true, "mean_change_in_the_largest_principal_value_percent": 1}, "r²SCAN": {"overlap_of_the_atoms'_spins": 0.99, "shells_with_the_same_sign_of_a": "7 of 7", "same_strongest_shell": true, "mean_change_in_the_largest_principal_value_percent": 7}, "PBEsol": {"overlap_of_the_atoms'_spins": 0.95, "shells_with_the_same_sign_of_a": "7 of 7", "same_strongest_shell": true, "mean_change_in_the_largest_principal_value_percent": 15}}, "host_crystal": {"space_group": "P6_3/mmc", "primitive_cell_Å": ["2.5040 0.0000 0.0000", "-1.2520 2.1685 0.0000", "0.0000 0.0000 6.6610"], "supercell_matrix": [[-2, 3, -1], [-2, 3, 1], [5, 3, -1]], "nearest_image_Å": 12.8}, "run_times": ["a rough start in PBEsol or PBEsol+U, an HSE06 relaxation, and the couplings in HSE06 and then in the three other methods, in VASP (167 atoms): 1,352 s on 16 vCPUs (Intel Xeon)."]}